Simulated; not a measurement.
{"formula": "Na2BeS2", "space_group": "Ibam", "property": "band gap", "method": {"name": "HSE06, without phonons or spin–orbit coupling, but for the values that name the coupling", "program": "dft", "known_error": "In our tests on crystals other than halides to which it gave 4 to 6 eV, HSE06 missed 14 measured band gaps by 0.4 eV on average, nearly always too narrow, and 28 edges of absorption by as much, either way."}, "notes": ["HSE06's band edges were sought on its k-mesh, at points where the ground state's bands lie at or near their edges, and where its own levels pointed to a narrower gap. So a place that symmetry doesn't fix is usually taken from those bands, and is only rough.", "Coordinates of k are in the reciprocal axes of the conventional cell."], "values": {"band_gap_eV": 4.64, "gap_type": "indirect", "valence_top_at": "near k = (0.56, 0, 0)", "conduction_bottom_at": "Γ", "least_direct_gap_eV": 4.81, "least_direct_gap_at": "Γ", "band_gap_with_spin_orbit_eV": 4.64}, "structure": {"cell": {"a": 5.966, "b": 11.165, "c": 5.499}, "sites": [["Na", "8j", 0.1674, 0.3555, 0], ["Be", "4a", 0, 0, 0.25], ["S", "8j", 0.1927, 0.1047, 0]], "relaxed_in": "r²SCAN", "starting_structure": "a calculated one, made by putting other elements into a structure from the Materials Project or the Crystallography Open Database and relaxing it with the learned potential PET-OMat"}, "ground_state": {"method": "r²SCAN", "program": "dft", "energy_above_hull_meV_per_atom": 0, "band_gap_eV": 4.25, "magnetic_order": "none"}, "notes_on_the_results": {"notes": ["Spin–orbit coupling doesn't change the gap in r²SCAN on this structure, and so is taken not to change HSE06's."]}, "run_times": {"this_property": ["HSE06 single point with band energies (10 atoms, 32 k-points, bands at 7 k-points): 6 s on 16 vCPUs (AMD EPYC).", "r²SCAN+SOC single point with band energies (10 atoms, 48 k-points, with a search for the band edges over many further k-points): 17 s on 16 vCPUs (Intel Xeon).", "Together these used 6.1 vCPU-minutes.", "Of these, the runs added for a study of the band edges with spin–orbit coupling (methods run: r²SCAN+SOC) used 4.5 vCPU-minutes.", "A calculation may also rest on runs that weren't added for it."]}}